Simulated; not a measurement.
{"formula": "Sr2(NO3)(OH)3", "space_group": "P-62m", "property": "lattice thermal conductivity", "of": {"temperature_K": 300}, "method": {"name": "the phonons' Boltzmann equation with three-phonon, four-phonon and isotope scattering, and wave-like tunnelling between branches, on forces from r²SCAN", "program": "The DFT code, phono3py 4.13 and FourPhonon 1.3, with our own scripts for the force constants", "known_error": "In our tests near 300 K, some in PBEsol, crystals that were too anharmonic for this method or had imaginary modes came out at 0.3 to 4 times the measured value."}, "notes": ["An element's sites are numbered in the order in which the structure lists them.", "Wavevectors q are in the reciprocal axes of the conventional cell.", "The remaining notes are on the crystal's structure and ground state.", "The gap in r²SCAN is typically 20 to 30% too narrow, by our tests."], "caution": "Some of these results are doubtful; see the notes after them.", "structure": {"cell": {"a": 6.596, "c": 3.555}, "sites": [["Sr", "2c", "1/3", "2/3", 0], ["N", "1a", 0, 0, 0], ["H", "3g", 0.3082, 0, 0.5], ["O", "3f", 0.8102, 0, 0], ["O", "3g", 0.4543, 0, 0.5]], "relaxed_in": "r²SCAN", "starting_structure": "a measured one from the Crystallography Open Database"}, "values": {"conductivity_W_per_m_K": null}, "ground_state": {"method": "r²SCAN", "program": "dft", "energy_above_hull_meV_per_atom": 0, "magnetic_order": "none"}, "notes_on_the_results": {"notes": ["The conductivity isn't settled, since the calculation gives its phonons a mean width of 39.6% of their frequencies, counting none as over 100%, which is too wide for the method, whose limit is 8%. That width may be the method's error, since the crystal has stiff bonds, with phonons up to 3798 cm⁻¹, and where such bonds swing, as in a molecular ion, this method can overstate four-phonon scattering. Without four-phonon scattering, whose calculated rates are unsure once they are so high, the mean width would be 3.4%. The fitted force constants give no imaginary phonon.", "The solution itself came to 1.37 W/(m K), as a mean over directions. That and the figures below may be far off, and count as no values. In our tests, crystals that were too anharmonic mostly came out at 0.4 to 0.9 times their measured conductivities, but CuI at 4 times. The force constants were fitted to the forces in 90 randomly displaced supercells, with Born charges found by perturbation theory with r²SCAN.", "By direction, the solution came to 1.79 W/(m K) in the plane of a and b, and 0.53 along c.", "The heat capacity is 2.45 MJ/(m³ K). In displacements as large as classical thermal motion's, the cubic forces are 18% of the harmonic ones. The strongest bonds set that figure, which says little of a loosely held atom. Over all the modes, most of which carry little heat, the phonons' widths are on average 39.6% of their frequencies, and would be 3.4% without four-phonon scattering. Four-phonon collisions make 47% of the scattering of those that carry the heat.", "Half of the heat is carried by phonons below 156 cm⁻¹, and nine tenths below 300, in a spectrum that reaches 3798 and whose widest gap runs from 1461 to 3794. Half is carried by free paths of over 0.58 nm, in modes that hold 7.6% of the heat capacity. Half is carried by phonons that are faster than 1.3 km/s, and half by those that live longer than 0.51 ps. These medians follow whichever modes still carry the heat, so more scattering can raise them. Those figures are of the mean over directions. In the worst one, half of the heat is carried by modes that hold 4.4% of the heat capacity, and the carriers' velocities have a median component that way of 1.4 km/s, and their lifetimes a median of 0.40 ps. In the best, those are 2.1%, 0.96 km/s and 0.64 ps.", "By frequency, in steps of 50 cm⁻¹ from zero, the shares of the heat are 17, 7, 22, 18, 4, 21 and 10%. By branch, counted from the lowest at each wavevector, the first 6 carry 4, 15, 0, 1, 7 and 6%, and the other 30 together 68%.", "These are the 8 modes with the largest shares of the heat on this mesh of 735 wavevectors, each with its number of equivalent wavevectors, its frequency, speed and lifetime, and their joint share: branch 2 at q = (1/7, 0, 0), ×6, 21 cm⁻¹, 2.4 km/s, 7.3 ps, 10.4%; branch 5 at q = (1/7, 0, 1/5), ×12, 97 cm⁻¹, 2.6 km/s, 1.3 ps, 2.5%; branch 1 at q = (1/7, 0, 1/15), ×12, 24 cm⁻¹, 2.3 km/s, 0.58 ps, 1.2%; branch 5 at q = (2/7, 1/7, 0), ×12, 96 cm⁻¹, 2.3 km/s, 0.79 ps, 1.1%; branch 9 at q = (2/7, 1/7, 1/5), ×24, 138 cm⁻¹, 2.4 km/s, 0.37 ps, 1.1%; branch 1 at q = (1/7, 0, 0), ×6, 19 cm⁻¹, 2.1 km/s, 0.87 ps, 0.9%; branch 2 at q = (2/7, 0, 0), ×6, 39 cm⁻¹, 1.8 km/s, 1.7 ps, 0.9%; branch 11 at q = (2/7, 1/7, 2/5), ×24, 184 cm⁻¹, 1.5 km/s, 0.68 ps, 0.8%. The modes nearest Γ also stand for the longer waves that the mesh misses, so their shares, and those of the lowest frequencies, depend on the mesh. The four-phonon rates are sampled at random, so the lifetime and share of a mode that is scattered mostly that way can be far off.", "It would be 113% higher without four-phonon scattering, the same with one isotope of each element, and the same by relaxation times. The rise without four-phonon scattering is more than those collisions' share suggests, partly since it rests on modes with little other scattering, which are sampled coarsely. Tunnelling between modes gives 85% of it, or 1.2 W/(m K), which is left out of the shares of the heat above. In grains of 100 nm, whose walls scatter every phonon, it is 1.37 W/(m K), or 100% as much. Of the heat in those grains, tunnelling aside, half is carried below 156 cm⁻¹ and nine tenths below 300, and the lowest three branches carry 17%. With the bulk crystal's tunnelling, the conductivity within such a grain is 1.79 W/(m K) along a, 1.79 along b and 0.53 along c. Tunnelling isn't calculated again for the mean values without four-phonon scattering, with one isotope of each element and in grains, but is held at 1.2 W/(m K).", "By the fitted force constants, the lowest optical mode at Γ is 60 cm⁻¹, moving the atoms mostly along c, with 99% of its kinetic energy on O (99% on O1); and the lowest mode of the waves that double the cell, at M, is 42 cm⁻¹, moving the atoms mostly along c, with 67% of its kinetic energy on O (58% on O1) and 33% on Sr.", "At 300 K its phonons are strongly damped. Heat then also shifts their frequencies, which is left out, and can change the value by a third or more. The widths and the four-phonon share may be too high, and the conductivity too low, since the crystal has stiff bonds, with phonons up to 3798 cm⁻¹, and where such bonds swing, as in a molecular ion, this method can overstate four-phonon scattering. Hydrogen's zero-point motion is large, and its effect on the force constants is left out. In our test, r²SCAN gave LiH 1.5 times its measured conductivity, and NaH 3 times a pressed pellet's.", "A separate calculation of its harmonic spectrum, by frozen waves, found no imaginary mode at its own wavevectors."]}, "run_times": {"this_property": ["Drawing of randomly displaced supercells: 2 s on 4 vCPUs (AMD EPYC).", "r²SCAN single point, 72 runs: from 8 s (36 atoms, 8 k-points) to 19 s (60 atoms, 4 k-points) on 4 vCPUs (AMD EPYC), summing to 17 min.", "r²SCAN single point, 22 runs (60 atoms): from 8 s (8 k-points) to 13 s (2×2×2 k-mesh) on 16 vCPUs (AMD EPYC), summing to 3.7 min.", "r²SCAN DFPT permittivity and Born charges with their ground state (12 atoms, 112 k-points, further k-points of its own for the field's response): 10 s on 16 vCPUs (AMD EPYC).", "phono3py and FourPhonon, phonon Boltzmann transport with three-phonon scattering and randomly sampled four-phonon processes, after a fit of force constants to given forces (12 atoms, 735 three-phonon q-points): 1.8 min on 16 vCPUs (Intel Xeon).", "Together these used 2.6 vCPU-hours."]}}